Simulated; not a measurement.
{"series": "Exchange of X in MoX5 with H2, in the gas", "what_changes": "the ligand X", "about": "These values are gathered from the members' own records, and the series may have further members that aren't given here. A pair of members is compared in the methods that have both. The methods disagree on it if two put it in opposite orders, each by more than any stated margin, and it's otherwise too close to tell if one is within that margin. Signs are counted likewise. A percentage is null where the mean size is within the margin. Agreement between methods doesn't show that they're right.", "quantities": [{"quantity": "the reaction's enthalpy at 298 K, in kJ/mol", "methods_and_checks": ["Single points, in Gaussian bases, on PBE0-D3(BJ) structures, with shared vibrational and spin–orbit terms. CCSD(T) is in a triple-zeta basis, with MP2's correction to quadruple zeta. A member may never have been made. The check that follows covers only the members that are marked as within it. On 30 measured exchange enthalpies (nearly all the mean, per ligand, of replacing all of a centre's halides, methyls or hydrides with HF or water), ωB97M-V is off by a mean of 5 kJ/mol (11%), and passes the marks that were set beforehand."], "members": [{"member": "MoF5 (X = F)", "ωB97M-V": 78.8, "PBE0-D3(BJ)": 77.7, "r²SCAN-D4": 100.7, "ωB97M(2)": 84.8, "CCSD(T)": 69.3}, {"member": "MoCl5 (X = Cl)", "ωB97M-V": 39.6, "PBE0-D3(BJ)": 49.2, "r²SCAN-D4": 67.1, "ωB97M(2)": 54.2, "CCSD(T)": 44.5}, {"member": "MoBr5 (X = Br)", "ωB97M-V": 36.3, "PBE0-D3(BJ)": 49.0, "r²SCAN-D4": 61.2, "ωB97M(2)": 60.7, "CCSD(T)": 48.5}], "agreement": {"margin": 4.0, "all methods": {"on_each_member's_sign": {"agree": 3, "disagree": 0}, "on_each_pair's_order": {"agree": 2, "disagree": 1}}, "PBE0-D3(BJ) against ωB97M-V": {"on_each_member's_sign": {"agree": 3, "disagree": 0}, "on_each_pair's_order": {"agree": 2, "disagree": 0, "too_close_to_tell": 1}, "mean_difference": 7.07, "mean_absolute_difference_as_percent_of_the_mean_size": 15.1, "mean_absolute_difference_in_changes_between_members_as_percent_of_their_mean_size": 32.5}, "r²SCAN-D4 against ωB97M-V": {"on_each_member's_sign": {"agree": 3, "disagree": 0}, "on_each_pair's_order": {"agree": 2, "disagree": 0, "too_close_to_tell": 1}, "mean_difference": 24.8, "mean_absolute_difference_as_percent_of_the_mean_size": 48.0, "mean_absolute_difference_in_changes_between_members_as_percent_of_their_mean_size": 13.2}, "ωB97M(2) against ωB97M-V": {"on_each_member's_sign": {"agree": 3, "disagree": 0}, "on_each_pair's_order": {"agree": 2, "disagree": 0, "too_close_to_tell": 1}, "mean_difference": 15.0, "mean_absolute_difference_as_percent_of_the_mean_size": 29.1, "mean_absolute_difference_in_changes_between_members_as_percent_of_their_mean_size": 43.3}, "CCSD(T) against ωB97M-V": {"on_each_member's_sign": {"agree": 3, "disagree": 0}, "on_each_pair's_order": {"agree": 2, "disagree": 0, "too_close_to_tell": 1}, "mean_difference": 2.53, "mean_absolute_difference_as_percent_of_the_mean_size": 17.2, "mean_absolute_difference_in_changes_between_members_as_percent_of_their_mean_size": 51.1}}}, {"quantity": "the saddle point's enthalpy over the separate reactants at 298 K, in kJ/mol", "methods_and_checks": ["Single points, in Gaussian bases, on PBE0-D3(BJ) structures, with shared vibrational and spin–orbit terms. CCSD(T) is in a triple-zeta basis, with MP2's correction to quadruple zeta. A member may never have been made. The check that follows covers only the members that are marked as within it. A check on 9 measured activation energies (of β-hydride elimination from alkyls of B, Al and Ga, and of the decay of SiH4, Si2H6 and GeH4) missed its marks, as only 5 gave a saddle in PBE0. With ωB97M-V added for such saddles, 9 of the same cases give one, and ωB97M-V is off by a mean of 10 kJ/mol (6.3%), and most on Si2H6, whose saddle lies under its products. Its changes between like molecules are 83% off, and too few are clear for a verdict. Any complex of the two reactants isn't calculated here. Where a Lewis acid meets a base such as NH3 or H2O, the barrier from their complex can be higher by 100 kJ/mol or more."]}]}